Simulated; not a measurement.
{"formula": "MnRhGa2", "space_group": "P4/mmm", "property": "orbital make-up of the electronic states", "method": {"name": "r²SCAN, with Löwdin's projections of the states", "program": "our DFT code", "known_error": "In our tests on 61 crystals, our DFT code and VASP agreed within 0.05 eV on a centre and 1 point on a share nine times in ten, but another choice of orbitals often changes a share by 10 to 60% of itself, and typically moves a centre by 0.1 eV, or by 0.3 for an early metal's d and 0.7 for a metal's p."}, "notes": ["Our DFT code projects the states on free atoms' orbitals, made orthogonal by Löwdin's method, and our own script averages over energy, so counts and shares are approximate.", "A shell's centre is the mean energy of the middle 80% of its filled states, over all its element's atoms, and its marks are the means around their 10% and 90% points. Its count includes its share of the bonds, so a formally empty shell has one too.", "Energies are from the Fermi level, and states are counted down to −12 eV, or −17 for Ga 4s and Ga 4p. A shell may have gaps between its marks, so its centre is a mean and needn't be a level. Weight in a distant band can pull a mark far out, and the centre too.", "Densities of states are of both spins, and are converged to about 5%, except beside narrow peaks and in dips. Those at the Fermi level are averaged over about 0.1 eV, so beside a steep edge they take in its tail.", "The rest of the states lies in shells that aren't named, such as most elements' outer s, or in no orbital, as between the atoms. Most metals' empty p shells aren't projected on, so their neighbours' counts and shares take in part of that weight.", "The remaining notes are on the crystal's structure and ground state.", "r²SCAN can give a metal moments that are too large, or that the real one lacks, and can choose the wrong order."], "caution": "The crystal's structure or ground state is in some doubt; see the notes after the results.", "structure": {"cell": {"a": 3.899, "c": 3.671}, "sites": [["Mn", "1a", 0, 0, 0], ["Rh", "1c", 0.5, 0.5, 0], ["Ga", "2e", 0, 0.5, 0.5]], "relaxed_in": "r²SCAN", "starting_structure": "a calculated one from the Alexandria database"}, "values": {"filled_shells": {"Mn 3d": {"electrons_per_atom": 5.6, "centre_eV": -3.03, "lower_mark_eV": -4.9, "upper_mark_eV": -1.2}, "Rh 4d": {"electrons_per_atom": 8.4, "centre_eV": -2.9, "lower_mark_eV": -5.1, "upper_mark_eV": -1.1}, "Ga 4s": {"electrons_per_atom": 1.1, "centre_eV": -7.72, "lower_mark_eV": -10.5, "upper_mark_eV": -3.1}, "Ga 4p": {"electrons_per_atom": 2.3, "centre_eV": -4.38, "lower_mark_eV": -8.8, "upper_mark_eV": -1.0}}, "states_at_the_fermi_level_per_eV_per_atom": 0.45, "mean_states_per_eV_per_atom_in_ranges_from_the_fermi_level": {"−1.5 to 0 eV": 0.51, "−0.3 to 0 eV": 0.44, "0 to 0.3 eV": 0.43, "0 to 1.5 eV": 0.53}, "shares_at_the_fermi_level_percent": {"Mn 3d": 36, "Rh 4d": 28, "Ga 4p": 22, "Ga 4s": 6, "the rest": 8}, "states_at_the_fermi_level_per_eV_per_atom_of_its_element": {"Mn 3d": 0.65, "Rh 4d": 0.5, "Ga 4s": 0.057, "Ga 4p": 0.19}}, "ground_state": {"method": "r²SCAN", "program": "our DFT code", "energy_above_hull_meV_per_atom": 73, "magnetic_order": "antiferromagnetic"}, "notes_on_the_results": {"notes": ["Within 1.5 eV of the Fermi level the density of states, per eV and atom and averaged over about 0.1 eV, is highest (1.05) at the lower end of that range. Within 1.5 eV of the Fermi level it is lowest (0.39) at −0.40 eV.", "The remaining notes are on the crystal's structure and ground state.", "The crystal's relaxation moved far from the starting structure.", "In its magnetic order, a distortion strains the crystal by up to 0.3%, which is averaged out in the structure that is given."]}, "run_times": {"this_property": ["Our DFT code, r²SCAN single point with density of states (8 atoms, 450 k-points, 2,754-point k-mesh for the density of states, spin-polarised): 28 s on 16 vCPUs (Intel Xeon)."]}}